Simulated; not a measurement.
{"formula": "Sr2Ca4Bi3O2", "space_group": "I4/mmm", "property": "relaxed structure and formation energy", "method": {"name": "r²SCAN+rVV10", "program": "dft"}, "notes": ["A learned potential took the relaxation's first steps, and DFT finished it. No distortion of lower symmetry was looked for, except any that an order of spins or orbitals brings, so the crystal may be unstable against one.", "The values with spin–orbit coupling rest on a further run, with no atom moved. All the others leave it out.", "The hull is built from a list of measured and predicted phases of these elements, in the same method. Most of those were relaxed by a learned potential and then loosely by DFT, which in a few left the potential's cell as it was.", "Without spin–orbit coupling, which lowers free atoms of Tl, Pb, Bi and Po, the cohesive energy is too high.", "The states at the Fermi level are averaged over about 0.1 eV.", "A label such as Bi1 counts that element's sites, in the structure's order.", "Our list of phases has no other structure of this formula, so none was compared."], "values": {"formation_energy_eV_per_atom": -1.808, "energy_above_hull_meV_per_atom": 112, "cohesive_energy_eV_per_atom": 4.18, "band_gap_eV": 0.0, "states_at_fermi_level_per_eV_per_atom": 0.41, "unenhanced_sommerfeld_coefficient_mJ_per_K2_per_mol_of_atoms": 0.96, "density_g_per_cm3": 5.53, "volume_Å3_per_atom": 27.14, "magnetic_order": "none", "formation_energy_with_spin_orbit_eV_per_atom": -1.816, "band_gap_with_spin_orbit_eV": 0.0, "states_at_fermi_level_with_spin_orbit_per_eV_per_atom": 0.31, "dimensions_of_bonding": 3, "is_polar": false, "nearest_neighbours_Å": {"Ca–O": 2.41, "Sr–O": 2.47, "Ca–Bi": 3.25}, "neighbours": {"Sr": "1 O at 2.47 Å and 5 Bi (4 at 3.40 and 1 at 3.50 Å)", "Ca": "2 O at 2.41 Å (162° apart), 4 Bi (2 at 3.25 and 2 at 3.38 Å) and 4 Ca at 3.37 Å", "Bi1": "8 Ca at 3.25 Å [distorted cube]", "Bi2": "4 Ca at 3.38 Å and 5 Sr (4 at 3.40 and 1 at 3.50 Å)", "O": "4 Ca at 2.41 Å and 1 Sr at 2.47 Å [OCa₄Sr square pyramid]"}, "shortest_distances_of_other_pairs_Å": {"Sr–Ca": 3.71}, "lowest_mixture_of_other_formulas": [{"formula": "Sr2Ca2Bi2O", "space_group": "I4/mmm", "share_of_atoms": 0.557, "formation_energy_eV_per_atom": -1.803, "structure_is_from": "Alexandria"}, {"formula": "Ca4Bi2O", "space_group": "I4/mmm", "share_of_atoms": 0.239, "formation_energy_eV_per_atom": -1.757, "structure_is_from": "the Materials Project"}, {"formula": "CaO", "space_group": "Fm-3m", "share_of_atoms": 0.136, "formation_energy_eV_per_atom": -3.28, "structure_is_from": "the Materials Project"}, {"formula": "SrBi2", "space_group": "P2_1/m", "share_of_atoms": 0.068, "formation_energy_eV_per_atom": -0.726, "structure_is_by_analogy": true}], "energy_above_that_mixture_meV_per_atom": 112}, "structure": {"cell": {"a": 4.763, "c": 26.321}, "sites": [["Sr", "4e", 0, 0, 0.3081], ["Ca", "8g", 0, 0.5, 0.084], ["Bi", "2a", 0, 0, 0], ["Bi", "4e", 0, 0, 0.175], ["O", "4e", 0, 0, 0.4019]], "relaxed_in": "r²SCAN+rVV10", "before_relaxation": {"source": "a calculated one from the Alexandria database", "space_group": "I4/mmm", "cell": {"a": 4.819, "c": 26.67}, "sites": [["Sr", "4e", 0, 0, 0.3088], ["Ca", "8g", 0, 0.5, 0.084], ["Bi", "2a", 0, 0, 0], ["Bi", "4e", 0, 0, 0.1751], ["O", "4e", 0, 0, 0.4018]]}}, "notes_on_the_results": {"notes": ["The formation energy is relative to fcc Sr (ferromagnetic in r²SCAN+rVV10, unlike the real metal; the moments lower that metal by about 8 meV per Sr atom), fcc Ca, rhombohedral Bi and O₂ molecules.", "No lower state came from starting with parallel or opposed spins."], "on_the_method": {"known_error": "On compounds with a large volume per atom in our tests, it missed measured formation enthalpies by 0.06 eV per atom and volumes by 1.7% on average. Its competing phases and elements may have used any of our builds. Put on one zero, their energies agreed within 0.13 meV per atom in nine of ten, but about one magnetic run in fifty ended in another state."}}, "run_times": {"relaxation_and_ground_state": ["The learned potential PET-MAD, first guess at the structure, which DFT may not use (11 atoms): 10 s on 4 vCPUs (Intel Xeon).", "r²SCAN+rVV10 single point, 7 runs (11 atoms): from 15 s (144 k-points, light settings) to 57 s (144 k-points, spin-polarised, light settings) on 4 vCPUs (Intel Xeon), summing to 3.6 min.", "r²SCAN+rVV10 single point, 3 runs (22 atoms, 72 k-points, spin-polarised, light settings): 13 to 34 s each on 16 vCPUs, summing to 77 s.", "r²SCAN+rVV10 relaxation (11 atoms, 128 k-points, 5 steps): 11 s on 16 vCPUs (Intel Xeon).", "r²SCAN+rVV10 single point with band energies (11 atoms, 144 k-points, bands at 91 k-points): 25 s on 16 vCPUs (Intel Xeon).", "r²SCAN+rVV10 single point with density of states (11 atoms, 72 k-points, 576-point k-mesh for the density of states): 10 s on 16 vCPUs (Intel Xeon).", "r²SCAN+rVV10+SOC single point with density of states (11 atoms, 72 k-points, 576-point k-mesh for the density of states): 20 s on 16 vCPUs (AMD EPYC).", "Together these used 53 vCPU-minutes."]}}